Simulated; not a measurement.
{"formula": "MgSnSe2", "space_group": "R-3m", "property": "Mössbauer parameters", "of": {"nucleus": "119Sn"}, "method": {"name": "r²SCAN", "program": "dft", "known_error": "In our tests its isomer shifts missed 27 measured ones by 0.12 mm/s on average, and its splittings were typically a quarter off, and too large for tin(II)."}, "notes": ["The parameters are for atoms at rest. Velocities are for the γ ray of 23.87 keV. The splitting has the sign of eQVzz, for the excited level's tabulated quadrupole moment Q of −132 mb (Stone, IAEA, INDC(NDS)-0833, 2021).", "The isomer shift is against CaSnO₃ or SnO₂, from the density at the nucleus by a straight line that is fitted to the measured shifts of 27 sites. How well it ranks similar crystals hasn't been tested.", "Spin–orbit coupling is left out, which can move the gradients at and beside Sn. In our tests it moved some heavy elements' by next to nothing, and Bi's in Bi₂Se₃ by over half."], "structure": {"cell": {"a": 4.072, "c": 20.226}, "sites": [["Mg", "3a", 0, 0, 0], ["Sn", "3b", 0, 0, 0.5], ["Se", "6c", 0, 0, 0.2594]], "relaxed_in": "r²SCAN", "starting_structure": "a calculated one from the Alexandria database"}, "values": {"sites": {"Sn": {"isomer_shift_mm_per_s": 3.98, "quadrupole_splitting_mm_per_s": -0.01, "Vzz_1e21_V_per_m2": 0.137, "asymmetry": 0, "Vzz_axis": "along c"}}}, "ground_state": {"method": "r²SCAN", "program": "dft", "energy_above_hull_meV_per_atom": 89, "magnetic_order": "none"}, "notes_on_the_results": {"notes": ["By Löwdin's projections, Sn's valence shell holds 1.95 s and 1.64 p electrons, of which the p orbital along the axis of Vzz holds 0.56 electrons, and the two across it 0.54 each on average. These counts move charge from anions to cations, so they compare only between sites with like neighbours, and to about 0.03 electron. In our tests an imbalance of under 0.2 electron followed the gradient poorly. In a few test crystals an s electron was worth about +3.6 mm/s of shift, and a p electron −0.4.", "The remaining notes are on the crystal's structure and ground state.", "At its size, the gap in r²SCAN is typically 20 to 40% too narrow, by our tests, and can be under half the real one."]}, "run_times": {"this_property": ["r²SCAN single point with electric field gradients (4 atoms, 500 k-points): 5 s on 4 vCPUs (AMD EPYC).", "r²SCAN single point (4 atoms, 500 k-points): 7 s on 4 vCPUs (AMD EPYC).", "Together these used 48 vCPU-seconds."]}}